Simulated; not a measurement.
{"formula": "LaNiO2", "space_group": "P4/mmm", "property": "the elastic constants, and the bulk, shear and Young's moduli", "method": {"name": "small strains, starting from the crystal as relaxed in BLYP", "program": "our DFT code", "run_in": "BLYP", "as_run": ["Our DFT code strained the relaxed crystal, in BLYP."], "in_general": "The cell is strained slightly along each independent direction, its atoms are relaxed, and the elastic constants are read from the stresses, in the ground state's own method and magnetic order. The moduli are Hill's means for a dense polycrystal at 0 K. They say how a perfect crystal gives at first, and nothing of when it yields or breaks. Our DFT code, VASP or ABINIT gives the forces and stresses, and our own scripts fit the constants to them. Outside our DFT code they also relax the atoms, and they correct VASP's stress for its cutoff.", "caveats": ["The ground state's runs didn't search the filling of the open d or f shell, so a state of lower energy, perhaps with a gap, may have been missed."]}, "notes": ["Our DFT code strained the relaxed crystal, in BLYP."], "structure": {"cell": {"a": 4.021, "c": 3.436}, "sites": [["La", "1a", 0, 0, 0], ["Ni", "1d", 0.5, 0.5, 0.5], ["O", "2e", 0, 0.5, 0.5]], "relaxed_in": "BLYP", "starting_structure": "a calculated one from the Materials Project"}, "values": {"bulk_modulus_in_GPa": 134, "shear_modulus_in_GPa": 54, "Young's_modulus_in_GPa": 142}, "notes_on_the_results": {"notes": ["Elastic constants in GPa (atoms relaxed under strains of about 2%, x along a and y in the plane of a and b): C₁₁ = 251, C₁₂ = 126, C₁₃ = 58.6, C₃₃ = 230, C₄₄ = 30.5, C₆₆ = 75.0.", "A polycrystal, by Hill's mean: bulk modulus 134 GPa, shear modulus 53.7 GPa, Young's modulus 142 GPa, Poisson's ratio 0.32."]}, "run_times": {"this_calculation": ["Our DFT code, BLYP relaxation in a fixed cell for the elastic constants, 5 runs (8 atoms, 13×13×13 k-mesh, spin-polarised, 1 step): 13 to 62 s each on 16 vCPUs, summing to 3.2 min."]}}